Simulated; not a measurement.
{"formula": "Cs2K2B10O17", "space_group": "C2/c", "property": "elastic stiffness", "method": {"name": "r²SCAN, from the stresses under strains of about 1% with the atoms relaxed, at 0 K", "program": "dft", "known_error": "In our tests of r²SCAN on semiconductors and insulators without moments, the bulk modulus was typically 6% from the measured one (167 crystals), and the shear modulus 4%, mostly too high (57)."}, "notes": ["The constants are the independent ones, in Voigt's notation, with x along a and y in the plane of a and b.", "The first three moduli are a polycrystal's, as Hill's means of Reuss's and Voigt's bounds, and they give the sound speeds and the Debye temperature. The hydrostatic bulk modulus is a single crystal's, in the limit of zero pressure. The minimum conductivity is Cahill's estimate of what vibrations alone would carry in the same solid fully disordered, at high temperature, and isn't the crystal's.", "An elastically stable crystal can still have unstable vibrations.", "The remaining notes are on the crystal's structure and ground state.", "The gap in r²SCAN is typically 20 to 30% too narrow, by our tests."], "caution": "Some of these results are doubtful; see the notes after them.", "values": {"bulk_modulus_GPa": 34.0, "shear_modulus_GPa": 19.8, "young_modulus_GPa": 49.8, "poisson_ratio": 0.26, "elastically_stable": true, "elastic_constants_GPa": {"C11": 48.3, "C12": 3.5, "C13": 30.0, "C22": 110, "C23": 21.7, "C33": 101, "C44": 44.6, "C55": 20.7, "C66": 6.7, "C15": -11.0, "C25": 4.5, "C35": -33.4, "C46": -7.2}, "density_g_per_cm3": 2.89, "hydrostatic_bulk_modulus_GPa": 27.0, "bulk_modulus_bounds_GPa": [27.0, 41.1], "shear_modulus_bounds_GPa": [11.7, 28.0], "universal_anisotropy_index": 7.5, "bulk_over_shear_modulus": 1.72, "young_moduli_along_x_y_z_GPa": [39.2, 91.1, 36.7], "linear_compressibilities_along_x_y_z_per_TPa": [19.0, 4.57, 13.5], "longitudinal_sound_speed_km_per_s": 4.57, "transverse_sound_speed_km_per_s": 2.62, "mean_sound_speed_km_per_s": 2.91, "debye_temperature_K": 365, "minimum_lattice_thermal_conductivity_W_per_m_K": 0.97}, "structure": {"cell": {"a": 22.741, "b": 6.627, "c": 11.321, "beta": 103}, "sites": [["Cs", "8f", 0.058, 0.1916, 0.0954], ["K", "8f", 0.2292, 0.0801, 0.1728], ["B", "8f", 0.0519, 0.3189, 0.7342], ["B", "8f", 0.1362, 0.3171, 0.6294], ["B", "8f", 0.1458, 0.1513, 0.8377], ["B", "8f", 0.1525, 0.2084, 0.4262], ["B", "8f", 0.1681, 0.4422, 0.9855], ["O", "4e", 0, 0.5853, 0.25], ["O", "8f", 0.0731, 0.366, 0.6347], ["O", "8f", 0.0794, 0.1837, 0.8193], ["O", "8f", 0.1343, 0.168, 0.5297], ["O", "8f", 0.1584, 0.0677, 0.343], ["O", "8f", 0.1643, 0.491, 0.1006], ["O", "8f", 0.1666, 0.4066, 0.3997], ["O", "8f", 0.1694, 0.2337, 0.7406], ["O", "8f", 0.1743, 0.2454, 0.9563]], "relaxed_in": "r²SCAN", "starting_structure": "a measured one from the Crystallography Open Database"}, "ground_state": {"method": "r²SCAN", "program": "dft", "energy_above_hull_meV_per_atom": 1, "magnetic_order": "none"}, "notes_on_the_results": {"notes": ["The crystal is so anisotropic that its polycrystal's moduli are only a rough guide."]}, "run_times": {"this_property": ["r²SCAN relaxation in a fixed cell for the elastic constants, 9 runs (62 atoms, 24 k-points): from 38 s (5 steps) to 1.8 min (7 steps) on 16 vCPUs (Intel Xeon), summing to 10 min."]}}